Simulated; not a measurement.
{"formula": "CsLiPu2S4", "space_group": "Cmcm", "property": "magnetic ordering temperature, exchange couplings and magnons", "method": {"name": "r²SCAN+rVV10 fit to collinear orders' energies, with a classical Monte Carlo", "program": "The DFT code and UppASD 6.0.2", "known_error": "Our tests had too few crystals with such spins to give its error."}, "notes": ["The couplings are from the energies of collinear orders, with the relaxed crystal held. 17 runs were made, in cells of up to 32 atoms. The k-meshes have 20 to 48 points.", "The Curie–Weiss temperature is much rougher than an ordering temperature, and can have the wrong sign where couplings compete.", "With the same couplings, quantum spins S would have mean-field and Curie–Weiss temperatures (S + 1)/S times as large as these classical ones.", "The remaining notes are on the crystal's structure and ground state.", "A partly filled 5f shell has several states in r²SCAN, and a calculation can end in one that is up to 0.1 eV per atom above the lowest, with another gap and another ranking of the magnetic orders.", "r²SCAN puts the filled 5f levels of plutonium too high and the empty ones too low, so the real gap may be much wider than r²SCAN's.", "The ground state's two gaps alone don't show whether spin–orbit coupling has inverted the bands.", "r²SCAN+rVV10 can choose the wrong magnetic order, or give one to a crystal that really has none."], "caution": "Some of these results are doubtful; see the notes after them.", "structure": {"cell": {"a": 4.132, "b": 14.099, "c": 14.15}, "sites": [["Cs", "4c", 0, 0.1067, 0.25], ["Li", "4c", 0, 0.829, 0.25], ["Pu", "8f", 0, 0.3683, 0.0578], ["S", "4a", 0, 0, 0], ["S", "4c", 0, 0.4136, 0.25], ["S", "8f", 0, 0.2545, 0.6037]], "relaxed_in": "r²SCAN+rVV10", "starting_structure": "a calculated one from the Alexandria database"}, "values": {"curie_temperature_K": null}, "ground_state": {"method": "r²SCAN+rVV10", "program": "dft", "energy_above_hull_meV_per_atom": 0, "magnetic_order": "ferromagnetic"}, "notes_on_the_results": {"notes": ["The fit is too poor for any of the figures below to be given as a value. Such a misfit comes from couplings of more than two spins, from orbitals that are filled differently in different orders, or from longer couplings than could be fitted.", "They are fitted to E = −Σ J e·e over pairs of unit vectors, so a positive J favours parallel spins. There are 7 couplings, out to 7.3 Å, which take in those of longer bonds. Of the couplings, 5 are too small to tell from none, and taken as none. The fit has no separate term for one bond within that reach, at 7.23 Å, so its coupling is either missing or taken in by others. The fit misses the energies by 12 meV per spin, where those energies span 66 meV per spin. The spins are Pu 5.0 μB, by the orders' net moments. Spin–orbit coupling is left out, and the functional describes the f moments of Pu badly, so what follows may be far from the truth.", "The chief couplings in meV, each with the first atom's number of such neighbours: Pu–Pu +20.1 (1 at 5.44 Å), +9.2 (2 at 6.83 Å).", "All of one atom's couplings add up to: Pu +38.5 meV.", "In the model this order is stable against every small turn, so no spiral, canting or other order lies lower.", "In a classical Monte Carlo (UppASD) it orders at 5.0 K, against 149 K in mean field. Its couplings of over a twentieth of the strongest join the spins only into chains. The Monte Carlo's figure then rests on what little holds the order together, and on the shape of the sample that was simulated, so it isn't given as a value. Whether and where the real crystal orders would also depend on quantum fluctuations and on the anisotropy, which is left out. The Curie–Weiss temperature is +149 K for these classical spins.", "Magnons, by UppASD's linear spin-wave theory without anisotropy: their band is 31 meV wide, and some spins twist almost freely, at least in one direction, so no stiffness is given for the long waves.", "The remaining notes are on the crystal's structure and ground state.", "The ground state's moments on plutonium are the spins alone, without the orbital moments that spin–orbit coupling brings. The real moments on plutonium, and their order, may be quite different, or they may vanish.", "The gap depends on the magnetic order: on the k-points of the final runs in r²SCAN+rVV10, an order with opposed spins at +1.8 meV per Pu has a gap about 0.7 eV wider than the given order's."]}, "run_times": {"this_property": ["r²SCAN+rVV10 single point, 17 runs (spin-polarised): from 93 s (32 atoms, 24 k-points) to 7.0 min (32 atoms, 40 k-points) on 16 vCPUs, summing to 58 min.", "UppASD, classical Heisenberg Monte Carlo temperature scan with the model's ground state and spin waves (4 spins and 6 couplings per cell, supercells of some thousands of spins): 24 s on 16 vCPUs (AMD EPYC).", "Together these used 15 vCPU-hours."]}}